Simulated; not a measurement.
{"formula": "Mg4CdSe5", "space_group": "P3m1", "property": "electronic permittivity and Born charges", "method": {"name": "HSE06 perturbation theory, with the ions held, on the structure from r²SCAN+rVV10", "program": "dft", "known_error": "In our tests of HSE06 on 19 crystals without moments, the electronic permittivity was typically 2% from the measured one, and at worst 35% too low."}, "notes": ["Those differ slightly, which adds to the error of any difference between the runs, and can by itself fail a check.", "The indices and the reflectance, at normal incidence, hold well below the gap and above the vibrations, and the polarisability is by Clausius and Mossotti's relation. A single permittivity is a mean over directions, and the single index and the reflectance follow from the mean electronic permittivity. The principal indices are listed lowest first, and the birefringence is their spread.", "Tensors have x along a and y in the plane of a and b, and a Born tensor is that of the atom at its site's listed position, with a row for each direction of the field. An element's sites are numbered in the structure's order.", "The structure's stability wasn't tested in HSE06.", "The remaining notes are on the crystal's structure and ground state.", "The gap in r²SCAN+rVV10 is typically 20 to 30% too narrow, by our tests."], "caution": "Some of these results are doubtful; see the notes after them.", "values": {"electronic_permittivity": 4.55, "refractive_index": 2.13, "principal_refractive_indices": [2.128, 2.128, 2.143], "birefringence": 0.015, "reflectance_below_the_gap": 0.131, "electronic_polarisability_Å3_per_formula_unit": 34.3, "electronic_permittivity_tensor": [[4.53, 0, 0], [0, 4.53, 0], [0, 0, 4.59]], "born_charges_e": [{"site": "Mg1", "mean": 1.94, "tensor": [[1.85, 0, 0], [0, 1.85, 0], [0, 0, 2.12]]}, {"site": "Mg2", "mean": 1.96, "tensor": [[1.89, 0, 0], [0, 1.89, 0], [0, 0, 2.09]]}, {"site": "Mg3", "mean": 1.96, "tensor": [[1.89, 0, 0], [0, 1.89, 0], [0, 0, 2.08]]}, {"site": "Mg4", "mean": 1.89}, {"site": "Mg5", "mean": 1.87, "tensor": [[1.85, 0, 0], [0, 1.85, 0], [0, 0, 1.92]]}, {"site": "Mg6", "mean": 1.95, "tensor": [[1.89, 0, 0], [0, 1.89, 0], [0, 0, 2.08]]}, {"site": "Mg7", "mean": 1.96, "tensor": [[1.89, 0, 0], [0, 1.89, 0], [0, 0, 2.09]]}, {"site": "Mg8", "mean": 1.96, "tensor": [[1.89, 0, 0], [0, 1.89, 0], [0, 0, 2.08]]}, {"site": "Cd1", "mean": 2.05, "tensor": [[2.14, 0, 0], [0, 2.14, 0], [0, 0, 1.88]]}, {"site": "Cd2", "mean": 2.05, "tensor": [[2.14, 0, 0], [0, 2.14, 0], [0, 0, 1.88]]}, {"site": "Se1", "mean": -1.96, "tensor": [[-1.89, 0, 0], [0, -1.89, 0], [0, 0, -2.09]]}, {"site": "Se2", "mean": -1.96, "tensor": [[-1.89, 0, 0], [0, -1.89, 0], [0, 0, -2.09]]}, {"site": "Se3", "mean": -1.96, "tensor": [[-1.9, 0, 0], [0, -1.9, 0], [0, 0, -2.07]]}, {"site": "Se4", "mean": -2.05, "tensor": [[-2.12, 0, 0], [0, -2.12, 0], [0, 0, -1.91]]}, {"site": "Se5", "mean": -2.05, "tensor": [[-2.11, 0, 0], [0, -2.11, 0], [0, 0, -1.92]]}, {"site": "Se6", "mean": -1.95, "tensor": [[-1.9, 0, 0], [0, -1.9, 0], [0, 0, -2.05]]}, {"site": "Se7", "mean": -1.96, "tensor": [[-1.89, 0, 0], [0, -1.89, 0], [0, 0, -2.09]]}, {"site": "Se8", "mean": -1.96, "tensor": [[-1.89, 0, 0], [0, -1.89, 0], [0, 0, -2.09]]}, {"site": "Se9", "mean": -1.89, "tensor": [[-1.87, 0, 0], [0, -1.87, 0], [0, 0, -1.93]]}, {"site": "Se10", "mean": -1.88, "tensor": [[-1.87, 0, 0], [0, -1.87, 0], [0, 0, -1.89]]}]}, "structure": {"cell": {"a": 4.232, "c": 34.205}, "sites": [["Mg", "1a", 0, 0, 0], ["Mg", "1a", 0, 0, 0.1974], ["Mg", "1a", 0, 0, 0.395], ["Mg", "1a", 0, 0, 0.5926], ["Mg", "1a", 0, 0, 0.7964], ["Mg", "1b", "1/3", "2/3", 0.0986], ["Mg", "1b", "1/3", "2/3", 0.2962], ["Mg", "1b", "1/3", "2/3", 0.4938], ["Cd", "1b", "1/3", "2/3", 0.6932], ["Cd", "1b", "1/3", "2/3", 0.8968], ["Se", "1a", 0, 0, 0.1222], ["Se", "1a", 0, 0, 0.3198], ["Se", "1a", 0, 0, 0.5174], ["Se", "1a", 0, 0, 0.7212], ["Se", "1a", 0, 0, 0.9248], ["Se", "1b", "1/3", "2/3", 0.0234], ["Se", "1b", "1/3", "2/3", 0.221], ["Se", "1b", "1/3", "2/3", 0.4186], ["Se", "1b", "1/3", "2/3", 0.6158], ["Se", "1b", "1/3", "2/3", 0.8194]], "relaxed_in": "r²SCAN+rVV10", "starting_structure": "a calculated one from the Alexandria database"}, "ground_state": {"method": "r²SCAN+rVV10", "program": "dft", "energy_above_hull_meV_per_atom": 17, "magnetic_order": "none"}, "notes_on_the_results": {"notes": ["The field's k-mesh was a little too coarse. So HSE06's response is corrected by two thirds of the change that r²SCAN shows from that mesh to a converged one, since HSE06's electronic permittivity changed by about that share in our tests. Uncorrected, the mean electronic permittivity is 4.52."]}, "run_times": {"this_property": ["HSE06 single point (20 atoms, 25 k-points): 66 s on 16 vCPUs (AMD EPYC).", "HSE06 DFPT permittivity and Born charges with their ground state (20 atoms, 25 k-points): 16 min on 32 vCPUs (AMD EPYC).", "r²SCAN DFPT permittivity and Born charges with their ground state (20 atoms, 25 k-points): 1.7 min on 16 vCPUs (AMD EPYC).", "r²SCAN DFPT permittivity and Born charges with their ground state (20 atoms, 49 k-points, further k-points of its own for the field's response): 2.6 min on 16 vCPUs (AMD EPYC).", "Together these used 10 vCPU-hours."]}}